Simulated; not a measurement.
{"formula": "VCo5Ga4", "space_group": "P4/mmm", "property": "magnetic ground state among collinear orders", "method": {"name": "r²SCAN", "program": "dft", "known_error": "On metals of V to Ni other than oxides and halides in our tests, it told rightly whether a magnet has a net moment or is an antiferromagnet in 82 of 96, made strong magnets' net moments 14% too large on average, and gave moments to 13 of 22 that have no magnetic order. Its competing phases and elements may have used any of our builds. Put on one zero, their energies agreed within 0.13 meV per atom in nine of ten, but about one magnetic run in fifty ended in another state."}, "notes": ["The moments are spins alone, and a site's is that within a sphere whose radius is about 0.4 of its atom's shortest bond.", "A label such as Co1 counts that element's sites, in the structure's order.", "r²SCAN puts the magnetic metals Cr, Fe and Co too low in energy beside many of their compounds, so one that has been made can seem unstable, most of all where that element is among its competing phases.", "Plain r²SCAN's moments in the antiferromagnetic metals that we tested were about right where the measured ones are large, but 1 to 2 μB too high where those are about 2 μB or less. Plain r²SCAN also gives moments, small or large, to many metals that have no magnetic order."], "caution": "Some of these results are doubtful; see the notes after them.", "structure": {"cell": {"a": 2.858, "c": 14.416}, "sites": [["V", "1a", 0, 0, 0], ["Co", "1d", 0.5, 0.5, 0.5], ["Co", "2h", 0.5, 0.5, 0.0974], ["Co", "2h", 0.5, 0.5, 0.301], ["Ga", "2g", 0, 0, 0.2009], ["Ga", "2g", 0, 0, 0.4004]], "relaxed_in": "r²SCAN", "starting_structure": "a calculated one from the Alexandria database"}, "values": {"magnetic_order": "antiferromagnetic", "kind_of_order_is_decided_in_this_method": true, "net_moment_μB_per_formula_unit": 0.0, "site_moments_μB": {"Co1": [0.7, -0.7], "Co2": [1.32, -1.32], "Co3": [0.82, -0.82]}, "list_of_orders": [{"order": "the ground state's order (spins opposed in all of the Co2–Co2 pairs at 2.82 Å, none of the Co1–Co3 pairs at 2.84 Å, half of the Co1–Co1 pairs at 2.86 Å and half of the Co2–Co2 pairs at 2.86 Å)", "energy_meV_per_magnetic_atom": -13.7}, {"order": "spins opposed in none of the Co2–Co2 pairs at 2.82 Å, none of the Co1–Co3 pairs at 2.84 Å, half of the Co1–Co1 pairs at 2.86 Å and half of the Co2–Co2 pairs at 2.86 Å", "energy_meV_per_magnetic_atom": -4.4}, {"order": "spins opposed in half of the Co2–V pairs at 2.46 Å, none of the Co2–Co2 pairs at 2.82 Å, all of the Co1–Co3 pairs at 2.84 Å, half of the Co1–Co1 pairs at 2.86 Å and half of the Co2–Co2 pairs at 2.86 Å (0.3 μB on V)", "energy_meV_per_magnetic_atom": -1.0}, {"order": "spins opposed in none of the Co2–V pairs at 2.46 Å, none of the Co2–Co2 pairs at 2.82 Å, all of the Co1–Co3 pairs at 2.84 Å, none of the Co1–Co1 pairs at 2.86 Å and none of the Co2–Co2 pairs at 2.86 Å (0.3 μB on V)", "energy_meV_per_magnetic_atom": 0}]}, "ground_state": {"method": "r²SCAN", "program": "dft", "energy_above_hull_meV_per_atom": 43}, "notes_on_the_results": {"notes": ["By their coarse meshes of k-points, the list's energies can be several meV off.", "Spins are opposed in all of the Co2–Co2 pairs at 2.81 Å and in half of the Co1–Co1 pairs at 2.86 Å.", "This is the lowest state found from 30 collinear starts. The list's distances and energies, per Co, are from rougher runs with fewer k-points, on the structure relaxed from parallel spins. With the two compared states relaxed and with the full k-points, this state lies 21 meV per Co below parallel spins. The list leaves out further states, from +0.1 up.", "In its magnetic order, a distortion strains the crystal by up to 1.4%, which is averaged out in the structure that is given."]}}